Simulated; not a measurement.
{"formula": "LaAg3Se3", "space_group": "R-3", "property": "lattice thermal conductivity", "of": {"temperature_K": 300}, "method": {"name": "the phonons' Boltzmann equation with three-phonon, four-phonon and isotope scattering, and wave-like tunnelling between branches, on forces from r²SCAN+rVV10", "program": "The DFT code, phono3py 4.13 and FourPhonon 1.3, with our own scripts for the force constants", "known_error": "In our tests near 300 K, some in PBEsol, crystals that were too anharmonic for this method or had imaginary modes came out at 0.3 to 4 times the measured value."}, "notes": ["The crystal is taken as perfectly ordered, and any mixing of its elements on one kind of site, as in a solid solution, would usually lower the conductivity, and greatly if their masses differ widely.", "Wavevectors q are in the reciprocal axes of the conventional cell.", "The remaining notes are on the crystal's structure and ground state.", "r²SCAN+rVV10 puts Cu's and Ag's filled d levels too high, so such a compound's gap is typically 0.6 to 1.1 eV too narrow, and can close."], "caution": "Some of these results are doubtful; see the notes after them.", "structure": {"cell": {"a": 7.509, "c": 21.143}, "sites": [["Ag", "18f", 0.0031, 0.3497, 0.3731], ["La", "6c", 0, 0, 0.1664], ["Se", "18f", -0.0064, 0.3338, 0.9101]], "relaxed_in": "r²SCAN+rVV10", "starting_structure": "a calculated one, made by putting other elements into a structure from the Materials Project or the Crystallography Open Database and relaxing it with the learned potential PET-OMat"}, "values": {"conductivity_W_per_m_K": null}, "ground_state": {"method": "r²SCAN+rVV10", "program": "dft", "energy_above_hull_meV_per_atom": 34, "magnetic_order": "none"}, "notes_on_the_results": {"notes": ["The conductivity isn't settled, since at 300 K the calculated widths of its phonons are on average 8.4% of their frequencies, and we trust this perturbation theory only up to 8%. Without four-phonon scattering, whose calculated rates are unsure once they are so high, the mean width would be 5.3%. The fitted force constants give no imaginary phonon.", "The solution itself came to 0.42 W/(m K), as a mean over directions. That and the figures below may be far off, and count as no values. In our tests, crystals that were too anharmonic mostly came out at 0.4 to 0.9 times their measured conductivities, but CuI at 4 times. The force constants were fitted to the forces in 100 randomly displaced supercells, with Born charges found by perturbation theory with r²SCAN.", "By direction, the solution came to 0.39 W/(m K) in the plane of a and b, and 0.46 along c.", "The heat capacity is 1.64 MJ/(m³ K). In displacements as large as classical thermal motion's, the cubic forces are 25% of the harmonic ones. The strongest bonds set that figure, which says little of a loosely held atom. Over all the modes, most of which carry little heat, the phonons' widths are on average 8.4% of their frequencies, and would be 5.3% without four-phonon scattering. Four-phonon collisions make 26% of the scattering of those that carry the heat.", "Half of the heat is carried by phonons below 24 cm⁻¹, and nine tenths below 91, in a spectrum that reaches 198 and whose widest gap runs from 112 to 133. Half is carried by free paths of over 7.9 nm, in modes that hold 0.45% of the heat capacity. Half is carried by phonons that are faster than 1.5 km/s, and half by those that live longer than 4.9 ps. These medians follow whichever modes still carry the heat, so more scattering can raise them.", "By frequency, in steps of 20 cm⁻¹ from zero, the shares of the heat are 42, 37, 7, 2, 2, 1, 1, 3 and 4%, with 1% above 180. By branch, counted from the lowest at each wavevector, the first 6 carry 24, 22, 33, 1, 1 and 1%, and the other 36 together 17%.", "These are the 8 modes with the largest shares of the heat on this mesh of 729 wavevectors, each with its number of equivalent wavevectors, its frequency, speed and lifetime, and their joint share: branch 3 at q = (0, 0, 1/3), ×2, 18 cm⁻¹, 3.4 km/s, 35 ps, 9.6%; branch 3 at q = (1/9, 0, 0), ×6, 18 cm⁻¹, 3.0 km/s, 14 ps, 9.5%; branch 1 at q = (1/9, 0, 0), ×6, 8 cm⁻¹, 1.5 km/s, 25 ps, 4.0%; branch 3 at q = (1/9, 0, 1/3), ×6, 25 cm⁻¹, 2.9 km/s, 5.1 ps, 2.7%; branch 3 at q = (0, 1/9, 1/3), ×6, 24 cm⁻¹, 2.9 km/s, 5.0 ps, 2.7%; branch 2 at q = (1/9, 0, 1/3), ×6, 14 cm⁻¹, 1.8 km/s, 13 ps, 2.6%; branch 2 at q = (0, 1/9, 1/3), ×6, 14 cm⁻¹, 1.8 km/s, 10 ps, 2.0%; branch 2 at q = (1/9, 0, 0), ×6, 11 cm⁻¹, 1.9 km/s, 7.8 ps, 2.0%. The modes nearest Γ also stand for the longer waves that the mesh misses, so their shares, and those of the lowest frequencies, depend on the mesh. The four-phonon rates are sampled at random, so the lifetime and share of a mode that is scattered mostly that way can be far off.", "It would be 24% higher without four-phonon scattering, the same with one isotope of each element, and the same by relaxation times, which treat every collision as resisting the flow. Tunnelling between modes gives 42% of it, or 0.17 W/(m K), which is left out of the shares of the heat above. Our own correction for the longest sound waves, which phono3py's mesh samples poorly, gives 10% of the conductivity. In grains of 100 nm, whose walls scatter every phonon, it is 0.38 W/(m K), or 90% as much. That includes 0.17 W/(m K) of tunnelling, which was calculated again with the walls' scattering added to the modes' widths. Of the heat in those grains, tunnelling aside, half is carried below 26 cm⁻¹ and nine tenths below 110, and the lowest three branches carry 76%. With tunnelling, the conductivity within such a grain is 0.36 W/(m K) along a, 0.36 along b and 0.40 along c. Tunnelling isn't calculated again for the mean values without four-phonon scattering and with one isotope of each element, but is held at 0.17 W/(m K).", "By the fitted force constants, the lowest optical mode at Γ is 44 cm⁻¹, moving the atoms mostly perpendicular to c, with 87% of its kinetic energy on Ag and 13% on Se; and the lowest mode of the waves that double the cell, at q = (0, 0, 3/2), is 30 cm⁻¹, moving the atoms mostly perpendicular to c, with 41% of its kinetic energy on Ag, 33% on Se and 25% on La. Under 40 cm⁻¹ the fit can be off by tens of cm⁻¹, and can hide a weak instability. A mode can be low because its atoms are heavy, so these shares needn't show which atom is held most loosely.", "At 300 K its phonons are strongly damped. Heat then also shifts their frequencies, which is left out, and can change the value by a third or more.", "A separate calculation of its harmonic spectrum, by frozen waves, found no imaginary mode at its own wavevectors."]}, "run_times": {"this_property": ["Drawing of randomly displaced supercells: 2 s on 4 vCPUs (AMD EPYC).", "r²SCAN+rVV10 single point, 104 runs: from 11 s (42 atoms, 6 k-points) to 88 s (56 atoms, 2×2×2 k-mesh) on 16 vCPUs (AMD EPYC), summing to 48 min.", "r²SCAN DFPT permittivity and Born charges with their ground state (14 atoms, 4×4×4 k-mesh, further k-points of its own for the field's response): 1.7 min on 16 vCPUs (AMD EPYC).", "phono3py and FourPhonon, phonon Boltzmann transport with three-phonon scattering and randomly sampled four-phonon processes, after a fit of force constants to given forces (14 atoms, 729 three-phonon q-points): 6.0 min on 16 vCPUs (AMD EPYC).", "Together these used 15 vCPU-hours."]}}